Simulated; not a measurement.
{"formula": "PbBe2(PO4)2", "space_group": "P2_1/c", "property": "refractive index and optical absorption", "method": {"name": "r²SCAN with spin–orbit coupling, by independent particles, with the shift that would give HSE06's gap without the coupling, and without excitons, local fields or phonons", "program": "dft", "known_error": "In our tests it missed 15 measured gaps of compounds of Tl, Pb or Bi by 0.4 eV on average, mostly too low, and eight refractive indices were 4% too high."}, "notes": ["Each transition is smeared by 0.1 eV, which limits how well an onset is placed.", "The remaining notes are on the crystal's structure and ground state.", "The gap in r²SCAN is typically 20 to 30% too narrow, by our tests.", "With spin–orbit coupling a gap in r²SCAN is usually too narrow, so it needn't be nearer the real one than the gap without."], "caution": "The crystal's structure or ground state is in some doubt; see the notes after the results.", "structure": {"cell": {"a": 8.082, "b": 9.048, "c": 8.42, "beta": 90.11}, "sites": [["Pb", "4e", 0.2437, 0.0924, 0.3941], ["Be", "4e", 0.0717, 0.0825, 0.7736], ["Be", "4e", 0.4241, 0.6932, 0.4349], ["P", "4e", 0.0658, 0.6958, 0.4317], ["P", "4e", 0.4364, 0.0871, 0.7692], ["O", "4e", 0.0181, 0.5871, 0.2977], ["O", "4e", 0.0473, 0.6442, 0.8688], ["O", "4e", 0.0618, 0.1794, 0.9331], ["O", "4e", 0.2389, 0.6669, 0.4934], ["O", "4e", 0.2587, 0.1014, 0.701], ["O", "4e", 0.4443, 0.1842, 0.9177], ["O", "4e", 0.4457, 0.6405, 0.8623], ["O", "4e", 0.4846, 0.5729, 0.3029]], "relaxed_in": "r²SCAN", "starting_structure": "a calculated one from the Materials Project"}, "values": {"refractive_index_at_long_wavelengths": 1.74, "electronic_permittivity": 3.01, "refractive_index_at_589_nm": 1.76, "refractive_index_at_589_nm_by_polarisation": {"at 15° from c": 1.75, "along b": 1.76, "at 15° from a": 1.77}, "birefringence_at_long_wavelengths": 0.019, "birefringence_at_589_nm": 0.02, "abbe_number": 45, "onset_of_direct_absorption_at_1_per_μm_eV": 5.64, "onset_above_band_gap_eV": 0.08, "onset_of_direct_absorption_at_10_per_μm_eV": 5.74, "direct_absorption_at_589_nm_per_μm": 0, "efficiency_of_an_ideal_solar_cell_0.5_μm_thick_by_direct_absorption_percent": 0.0}, "ground_state": {"method": "r²SCAN", "program": "dft", "energy_above_hull_meV_per_atom": 0, "magnetic_order": "none"}, "notes_on_the_results": {"notes": ["Every transition is moved up by 1.00 eV, which without the coupling would make the least direct gap 6.26 eV, as in HSE06. The coupling narrows r²SCAN's least direct gap by 0.63 eV, to 4.63 eV, which the shift makes 5.64 eV. It narrows r²SCAN's band gap by 0.63 eV, and the same change turns the 6.18 eV in HSE06 into 5.55 eV.", "Up to 13 eV, the mean ε₂, smoothed by 0.1 eV, has peaks of 2.2 at 6.0 eV, 2.4 at 7.6 eV, 3.0 at 8.4 eV and 3.3 at 12.5 eV.", "Without the coupling, by the same functional and shift, absorption would reach 1 per μm at 6.28 eV, which is 0.10 eV above its band gap of 6.18 eV; the index at 589 nm would be 1.74; the Abbe number would be 52.2; a film's efficiency would be 0.0%.", "The remaining notes are on the crystal's structure and ground state.", "The ground state's band edges weren't searched for again with spin–orbit coupling, so its gap with that may be too wide."]}, "run_times": {"this_property": ["r²SCAN single point (52 atoms, 3×3×3 k-mesh): 10 s on 16 vCPUs (AMD EPYC).", "HSE06 single point with band energies (52 atoms, 8 k-points, bands at 6 k-points): 41 s on 16 vCPUs (AMD EPYC).", "r²SCAN+SOC single point with band energies (52 atoms, 3×3×3 k-mesh, with a search for the band edges over many further k-points): 40 s on 16 vCPUs (AMD EPYC).", "r²SCAN+SOC single point with independent-particle optics (52 atoms, 36 k-points, 288-point k-mesh for the optics, 582 bands): 21 min on 16 vCPUs (AMD EPYC).", "r²SCAN single point with independent-particle optics, 2 runs (52 atoms, 36 k-points, 291 bands): 1.7 min (k·p interpolation between the k-points) and 2.5 min (288-point k-mesh for the optics) on 16 vCPUs.", "Together these used 7.2 vCPU-hours."]}}